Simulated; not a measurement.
{"formula": "SiAs2", "space_group": "Pa-3", "property": "relaxed structure and ground state", "method": {"name": "r²SCAN", "program": "dft", "in_general": "The crystal is relaxed with density functional theory in a plane-wave PAW code, using r²SCAN, a meta-GGA functional, with spin. DFT starts from a learned potential's guess (PET-MAD or PET-OMat) where that lies near the starting structure, and from the starting structure too where the guess goes far. A few collinear magnetic orders are tried wherever a moment survives, and the relaxation keeps the starting symmetry unless such an order lowers it. All this is at 0 K, for perfectly ordered crystals, without zero-point energy, spin–orbit coupling, a Hubbard U or long-range dispersion forces."}, "values": {"volume_Å3_per_atom": 18.5, "density_g_per_cm3": 5.32, "formation_energy_eV_per_atom": 0.033, "cohesive_energy_eV_per_atom": 3.44, "band_gap_eV": 0.0, "magnetic_order": "none"}, "structure": {"cell": {"a": 6.055}, "sites": [["Si", "4a", 0, 0, 0], ["As", "8c", 0.3853, 0.3853, 0.3853]], "relaxed_in": "r²SCAN", "starting_structure": "a calculated one from the Materials Project", "before_relaxation": {"space_group": "Pa-3", "cell": {"a": 6.104}, "sites": [["Si", "4a", 0, 0, 0], ["As", "8c", 0.3843, 0.3843, 0.3843]]}}, "notes_on_the_results": {"notes": ["Relaxed SiAs₂: space group Pa-3, 12 atoms in the primitive cell, 18.50 Å³ per atom, 5.32 g/cm³", "Neighbours: Si has 6 As at 2.53 Å [SiAs₆ octahedron, angles 86 to 94°]. As has 1 As at 2.40 Å and 3 Si at 2.53 Å.", "Formation energy: 0.033 eV per atom, from Si (space group Fd-3m) and black As (space group Cmce, not its usual form).", "Magnetism: no moments survive from a start with parallel spins.", "Band gap (r²SCAN): none, so it is a metal. Its electrons could fill whole bands, but these overlap the next by at least 0.73 eV. The density of states at the Fermi level, averaged over about 0.1 eV, is 0.15 per eV per atom."]}, "run_times": {"this_calculation": ["r²SCAN single point, 4 runs (12 atoms): from 6 s (128 k-points, light settings) to 17 s (432 k-points) on 4 vCPUs (AMD EPYC), summing to 41 s.", "r²SCAN relaxation (12 atoms, 250 k-points, 5 steps): 6 s on 16 vCPUs (AMD EPYC).", "r²SCAN single point with band energies (12 atoms, 250 k-points, bands at 69 k-points): 8 s on 16 vCPUs (AMD EPYC).", "Together these used 6.5 vCPU-minutes."]}}